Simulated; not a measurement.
{"formula": "Ta2MoSi2", "space_group": "P4/mbm", "property": "plasma frequency and Fermi velocity", "method": {"name": "r²SCAN", "program": "The DFT code and BoltzTraP2 26.3.1", "known_error": "In our tests on 28 metals, its plasma frequencies missed the measured ones by 13% in the median and were mostly too high, most of all in the magnets Fe and FeSn, at 1.7 and 2.6 times the measured."}, "notes": ["BoltzTraP2 interpolated the bands from 140 irreducible k-points. The sums over the Fermi surface are at 300 K, without spin–orbit coupling. The plasma frequency is Drude's, unscreened. All electrons are taken to have one mean free path λ, which isn't calculated. Correlations that make electrons heavier are left out."], "values": {"plasma_frequency_eV": 3.92, "rms_fermi_velocity_1e5_m_per_s": 4.22, "resistivity_times_mean_free_path_1e-16_ohm_m2": 14.4, "lowest_plasma_frequency_eV": 3.65, "highest_plasma_frequency_eV": 4.05, "resistivity_times_mean_free_path_along_best_axis_1e-16_ohm_m2": 13.8, "resistivity_times_mean_free_path_along_worst_axis_1e-16_ohm_m2": 15.9}, "structure": {"cell": {"a": 6.549, "c": 3.539}, "sites": [["Ta", "4g", 0.169, 0.669, 0], ["Mo", "2b", 0, 0, 0.5], ["Si", "4h", 0.3698, 0.8698, 0.5]], "relaxed_in": "r²SCAN", "starting_structure": "a calculated one from the Alexandria database"}, "ground_state": {"method": "r²SCAN", "program": "dft", "energy_above_hull_meV_per_atom": 74, "magnetic_order": "none"}, "notes_on_the_results": {"notes": ["The plasma frequency is 4.05 eV in the ab plane and 3.65 along c, with a root mean square of 3.92. On their own k-mesh, these sums have 0.50 states per eV and atom at the Fermi level.", "The resistivity times λ is 13.8 × 10⁻¹⁶ Ω m² in the ab plane and 15.9 along c, with a harmonic mean of 14.4."]}, "run_times": {"this_property": ["r²SCAN single point with band energies (10 atoms, 300 k-points, bands at 60 k-points): 13 s on 4 vCPUs (AMD EPYC).", "r²SCAN single point with band energies, 2 runs (10 atoms, 300 k-points): 8 s (bands at 140 k-points) and 10 s (bands at 320 k-points) on 16 vCPUs (AMD EPYC).", "BoltzTraP2, band interpolation and Boltzmann transport, 2 runs (10 atoms, 6 bands): 3 s (60 irreducible k-points) and 3 s (140 irreducible k-points) on 4 vCPUs (AMD EPYC).", "Together these used 6.1 vCPU-minutes."]}}